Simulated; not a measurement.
{"formula": "Lu2CCl2", "space_group": "R-3m", "property": "Seebeck coefficient against doping and temperature", "of": {"carriers": "electrons"}, "method": {"name": "Boltzmann equation at a constant relaxation time, on HSE06's bands with spin–orbit coupling, as our own script fitted them to its levels and r²SCAN's", "program": "The DFT code and BoltzTraP2 26.3.1", "known_error": "In our only tests with gaps over 1 eV in r²SCAN, on three oxides and TiCoSb, whose gaps reach 2.2 eV, it fell short of all 14 measured coefficients, typically by a third. Our checks add no k-points between the lines that a note describes, so a value can occasionally be off by several times what they show, above all where many bands cross near an edge, as in a supercell."}, "notes": ["Each mass is that of one parabolic band with as many electrons and the same conductivity or Seebeck coefficient.", "While one sign of carrier conducts, the coefficient depends on how the relaxation time changes with energy, and not on its length. The second set of values has scattering in proportion to the density of states, which in doped crystals missed measurements by more, nearly always falling short, and sometimes had the wrong sign.", "The highest power factor is sought among the dopings of 10¹⁷ to 10²¹ per cm³ that give the coefficient the carriers' own sign, and leave the Fermi level within 0.5 eV of the gap.", "Doping only moves the Fermi level in the static crystal's bands, which is crude at 10²¹ per cm³. Phonon drag and polarons are left out, and whether the crystal can be so doped or so heated isn't calculated.", "The remaining notes are on the crystal's structure and ground state.", "The gap in r²SCAN+rVV10 is typically 20 to 30% too narrow, by our tests."], "caution": "Some of these results are doubtful; see the notes after them.", "values": {"net_doping_per_cm3": [1e+18, 1e+19, 1e+20, 1e+21], "seebeck_coefficient_microvolt_per_K": {"300 K": [-603, -404, -208, -43], "600 K": [-664, -466, -268, -81], "900 K": [-699, -501, -303, -110]}, "seebeck_coefficient_with_scattering_by_density_of_states_microvolt_per_K": {"300 K": [-592, -394, -201, -40], "600 K": [-658, -459, -262, -76], "900 K": [-693, -494, -296, -104]}, "seebeck_coefficient_by_axis_microvolt_per_K": {"a": {"300 K": [-603, -405, -208, -43], "600 K": [-664, -466, -268, -81], "900 K": [-699, -501, -303, -110]}, "c": {"300 K": [null, null, null, null], "600 K": [null, null, null, null], "900 K": [null, null, null, null]}}, "conductivity_over_relaxation_time_1e18_per_ohm_m_s": {"300 K": [0.056, 0.56, 5.5, 51], "600 K": [0.054, 0.54, 5.4, 51], "900 K": [0.052, 0.52, 5.2, 50]}, "conductivity_over_relaxation_time_by_axis_1e18_per_ohm_m_s": {"a": {"300 K": [0.083, 0.83, 8.3, 77], "600 K": [0.081, 0.81, 8.0, 76], "900 K": [0.078, 0.78, 7.8, 74]}, "c": {"300 K": [null, null, null, null], "600 K": [null, null, null, null], "900 K": [null, null, null, null]}}, "undoped_seebeck_coefficient_microvolt_per_K": {"900 K": -613}, "undoped_seebeck_coefficient_with_scattering_by_density_of_states_microvolt_per_K": {"900 K": -937}, "undoped_seebeck_coefficient_by_axis_microvolt_per_K": {"a": {"900 K": -614}, "c": {"900 K": null}}, "undoped_conductivity_over_relaxation_time_1e18_per_ohm_m_s": {"900 K": 0.00094}, "undoped_conductivity_over_relaxation_time_by_axis_1e18_per_ohm_m_s": {"a": {"900 K": 0.0014}, "c": {"900 K": null}}, "undoped_carriers_of_each_sign_per_cm3": {"900 K": 1.4e+16}, "fermi_level_above_the_conduction_band_bottom_eV": {"300 K": [-0.12, -0.06, 0.01, 0.17], "600 K": [-0.29, -0.17, -0.04, 0.17], "900 K": [-0.47, -0.29, -0.1, 0.16]}, "conductivity_mass_in_electron_masses": {"300 K": [0.51, 0.51, 0.51, 0.55], "600 K": [0.52, 0.52, 0.53, 0.56], "900 K": [0.54, 0.54, 0.54, 0.57]}, "seebeck_mass_in_electron_masses": {"300 K": [2.3, 2.3, 2.2, 1.4], "600 K": [1.9, 1.9, 1.8, 1.4], "900 K": [1.6, 1.6, 1.6, 1.4]}, "highest_power_factor_over_relaxation_time_1e10_W_per_m_K2_s": {"300 K": 25, "600 K": 48, "900 K": 70}, "doping_at_that_power_factor_per_cm3": {"300 K": 2e+20, "600 K": 3e+20, "900 K": 5e+20}, "seebeck_coefficient_at_that_power_factor_microvolt_per_K": {"300 K": -169, "600 K": -170, "900 K": -172}, "gap_of_these_bands_eV": 1.68}, "structure": {"cell": {"a": 3.577, "c": 27.098}, "sites": [["Lu", "6c", 0, 0, 0.3809], ["C", "3a", 0, 0, 0], ["Cl", "6c", 0, 0, 0.2223]], "relaxed_in": "r²SCAN+rVV10", "starting_structure": "a calculated one from the Materials Project"}, "ground_state": {"method": "r²SCAN+rVV10", "program": "dft", "energy_above_hull_meV_per_atom": 0, "magnetic_order": "none"}, "notes_on_the_results": {"notes": ["The bands are r²SCAN's, corrected by a fit to HSE06's own levels at 50 k-points. Near the edges the fit misses a point that is left out of it by about 2 meV, on average.", "The bands have a gap of 1.68 eV, against a gap of 1.17 eV in r²SCAN with spin–orbit coupling.", "Within 0.3 eV of their bottom, the conduction bands have minima at the zone-boundary point k = (0.5, 0, 0.5) (3 valleys). Here k is in the reciprocal axes of the conventional cell. Valleys with a barrier of under 15 meV between them count as one. Where two bands cross, the interpolation can make the crossing look like a valley.", "The sums count the calculated bands' states within 1.2 eV of the band edges, with BoltzTraP2's limit on the Fermi function's argument (fd._FD_XMAX) set to 60. For the second set, our script finds the mean squared velocity at each energy in bins of 0.005 meV, on up to eight randomly shifted k-meshes.", "BoltzTraP2 interpolated the bands from 613 k-points that symmetry leaves distinct, and misses further points near the edges by about 1 meV. The crystal's lattice planes lie up to 9.0 Å apart, so each k-point near a band edge was put on a line of 12 across the zone, at right angles to those planes. As a check, the sums were repeated with lines of half as many, and with a Fourier series that is smoother from one line to the next, each time with other random shifts. That changes the given tables of Seebeck coefficients and conductivities by 2% or less, with a coefficient's size taken as at least 86 μV/K and at most 500. The values along an axis are null wherever it conducts under 2% as well as the best, since the fit's errors of a few meV can exceed the bands' own dispersion along it.", "The undoped values hang on the gap, and the coefficient above all on the assumption that electrons and holes have the same relaxation time. At 900 K they hold only for a perfect crystal, since a real one's defects can outnumber so few carriers. At 300 and 600 K so few carriers cross the gap that they aren't given.", "The values without an axis are for grains of all orientations side by side. It can conduct under 5% as well along c as it does at best, so the coefficient there is of little use."]}, "run_times": {"this_property": ["r²SCAN single point, 2 runs (5 atoms): 5 s (100 k-points) and 9 s (432 k-points) on 4 vCPUs (AMD EPYC).", "r²SCAN single point with band energies, 3 runs (5 atoms, 100 k-points): from 6 s (bands at 20 k-points) to 8 s (bands at 89 k-points) on 4 vCPUs (AMD EPYC), summing to 20 s.", "r²SCAN+SOC single point with band energies, 3 runs (5 atoms, 100 k-points): from 9 s (bands at 10 k-points) to 14 s (bands at 49 k-points) on 4 vCPUs (AMD EPYC), summing to 33 s.", "r²SCAN+SOC single point with band energies, 2 runs (5 atoms, 100 k-points): 12 s (bands at 168 k-points) and 15 s (bands at 175 k-points) on 16 vCPUs (AMD EPYC).", "Gaussian-process model of a hybrid's correction to the bands, 3 runs: 1 s each on 4 vCPUs (AMD EPYC), summing to 3 s.", "HSE06+SOC single point with band energies, 2 runs (5 atoms, 64 k-points, light settings): 39 s (bands at 18 k-points) and 49 s (bands at 22 k-points) on 16 vCPUs (AMD EPYC).", "r²SCAN+SOC single point with band energies, 2 runs (5 atoms, 100 k-points, bands at 123 k-points): 15 to 16 s each on 16 vCPUs (Intel Xeon).", "BoltzTraP2, band interpolation and Boltzmann transport, 3 runs (5 atoms, 4 bands): from 11 s to 15 s (both of those: 613 irreducible k-points) on 4 vCPUs (AMD EPYC), summing to 38 s.", "BoltzTraP2, band interpolation and search for valleys (5 atoms, 4 bands, 373 irreducible k-points): 9 s on 4 vCPUs (AMD EPYC).", "Together these used 47 vCPU-minutes."]}}